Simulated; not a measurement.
{"formula": "La2YRh2", "space_group": "P4/mbm", "property": "Bader charges", "method": {"name": "r²SCAN, with Bader's analysis of the density", "program": "our DFT code", "known_error": "In our tests on over 100 crystals, our DFT code's and VASP's mean charges of an element differed by 0.01 e in the median, and by about 0.3 e at most, in perchlorates, where our DFT code's match a calculation with all the electrons."}, "notes": ["A Bader charge is not an oxidation state: in a salt it's usually smaller, and in an alloy it also counts how the atoms share the space.", "Our own script averages the atoms' charges, and gives any maximum of the density on a bond between two like atoms of a non-metal or metalloid to those atoms.", "Electrons between the atoms, as in an electride, count as an atom's unless the density has a maximum there."], "structure": {"cell": {"a": 7.796, "c": 4.139}, "sites": [["La", "4g", 0.1602, 0.6602, 0], ["Y", "2b", 0, 0, 0.5], ["Rh", "4h", 0.3517, 0.8517, 0.5]], "relaxed_in": "r²SCAN", "starting_structure": "a calculated one from the Alexandria database"}, "values": {"mean_charges_e": {"La": 1.21, "Y": 1.01, "Rh": -1.72}, "mean_basin_volumes_Å3": {"La": 23.2, "Y": 22.2, "Rh": 28.6}}, "ground_state": {"method": "r²SCAN", "program": "our DFT code", "energy_above_hull_meV_per_atom": 77, "magnetic_order": "none"}, "run_times": {"this_property": ["Our DFT code, r²SCAN single point with Bader charges (10 atoms, 350 k-points): 37 s on 4 vCPUs (AMD EPYC)."]}}